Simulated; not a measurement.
{"formula": "Ca3In2Si3O12", "space_group": "Ia-3d", "property": "effective masses", "method": {"name": "r²SCAN without spin–orbit coupling or phonons, as the bare bands' conductivity masses, averaged over each edge's carriers at 300 K", "program": "The DFT code and BoltzTraP2 26.3.1", "known_error": "We have no test on bands as narrow as its holes', whose masses depend strongly on the functional, and whose real carriers often hop as small polarons, while in our tests the electrons' masses of 12 semiconductors were 8% off HSE06's."}, "notes": ["The distance to the next band is the least at one k-point, among the states within 0.1 eV of the edge.", "Coordinates of k are in the reciprocal axes of the conventional cell.", "The remaining notes are on the crystal's structure and ground state.", "The gap in r²SCAN is typically 20 to 30% too narrow, by our tests."], "structure": {"cell": {"a": 12.331}, "sites": [["Ca", "24c", 0.125, 0, 0.25], ["In", "16a", 0, 0, 0], ["Si", "24d", 0.375, 0, 0.25], ["O", "96h", 0.0404, 0.0528, 0.6611]], "relaxed_in": "r²SCAN", "starting_structure": "a calculated one from the Materials Project"}, "values": {"electron_mass_mₑ": 0.44, "electron_density_of_states_mass_mₑ": 0.44, "effective_density_of_conduction_states_at_300_K_per_cm3": 7.3e+18, "conduction_bottom_at": "Γ", "distance_to_the_next_conduction_band_eV": 1.33, "hole_mass_mₑ": 14, "hole_density_of_states_mass_mₑ": 24, "effective_density_of_valence_states_at_300_K_per_cm3": 3e+21, "valence_top_at": "near k = (0.37, 0.37, 0.37)", "distance_to_the_next_valence_band_eV": 0.0}, "ground_state": {"method": "r²SCAN", "program": "dft", "energy_above_hull_meV_per_atom": 0, "magnetic_order": "none"}, "notes_on_the_results": {"notes": ["The valence band comes within 0.02 eV of its top at Γ too."]}, "run_times": {"this_property": ["r²SCAN single point with band energies, 8 runs (80 atoms, 3×3×3 k-mesh): from 15 s (bands at 1 k-point) to 12 min (bands at 320 k-points) on 16 vCPUs (AMD EPYC), summing to 23 min.", "BoltzTraP2, band interpolation and Boltzmann transport (80 atoms, 25 bands, 110 irreducible k-points): 6 s on 4 vCPUs (AMD EPYC).", "Together these used 6.2 vCPU-hours."]}}